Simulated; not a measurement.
{"material": "amorphous Y₀.₆Be₀.₄O₁.₁₁N₀.₁₂ on 4H-SiC", "family": "amorphous insulators on GaN and silicon carbide", "design": {"channel": "4H-SiC", "host": "Y", "guest": "Be", "share": 0.4, "nitrogen": 0.1}, "what": "one periodic stack of amorphous Y₀.₆Be₀.₄O₁.₁₁N₀.₁₂ and 4H-SiC(0001), with two interfaces", "formula": "Be19Y29C120H24N7O64Si120", "method": "Quenched from the melt with the learned potential PET-MAD, and partly relaxed in r²SCAN with the channel's inner planes held. The barriers use this stack's line-up, HSE06 edges for the channel, and dielectric-dependent PBE0 edges for the vibrating glass. The channel is two mirrored halves, whose backs are capped with hydrogen and face each other across a gap.", "check_against_measurements": {"summary": "Barriers for holes were compared with 18 photoemission values from three groups, mostly of simple oxides on GaN. A change of insulator within one group's values was 0.63 eV off, against 1.03 eV for predicting no change, but among the metal oxides alone it was hardly better than predicting no change. Barriers for electrons failed the same check (1.6 eV off, no better than no change), and oxynitrides, the interface's own dipole and the other properties are unchecked.", "properties": {"barrier for holes": {"bar": "missed, with an error in a change of 0.63 eV, where 0.5 was allowed and predicting no change gives 1.03", "least_change_taken_as_resolved": "0.65 eV"}}, "failed": {"barrier for electrons": "an error in a change of 1.63 eV, against a bar of 0.50 and 1.60 for predicting no change"}}, "known_limit": "Against 12 measured cases on GaN and SiC, ten of this method's conduction edges were within about 0.8 eV, as often high as low. MgO's was about 3 eV too low, and that of an oxide of Al and Ti 1.5 eV too high. So a change in the barrier for electrons between insulators was no better than predicting none.", "caveats": ["By our own rule, a cell is partly crystallised if its cations' strongest Bragg peak is over half a perfect crystal's. Glassy ones have 0.15 to 0.4 of it, and some lie between.", "The hybrid's gaps of these glasses can miss those of real films by about 2 eV either way. Silica's is 9.9 eV against a measured 8.9 (Afanas'ev and Stesmans, 2000), and MgO's barriers on GaN are 2.3 eV for holes and 0.1 for electrons, against a measured 1.2 and 2.8 (Supardan and colleagues, 2019)."], "quench_ps": 13.8, "partly_crystallised": false, "strongest_bragg_peak_of_the_cations": 0.189, "barriers_ev": {"electrons": 0.341, "holes": 1.643}, "r2scan_gap_at_one_k_point_ev": 2.372, "largest_force_left_ev_angstrom": 0.077, "structure_from_learned_potential": {"lattice_angstrom": [[9.228, 5.328, 0.0], [-9.228, 5.328, 0.0], [0.0, 0.0, 44.511]], "sites_fractional": [["Si", 0.0025, 0.504, 0.614], ["Si", 0.1696, 0.8381, 0.6156], ["Si", 0.9993, 0.0055, 0.6165], ["Si", 0.1745, 0.3379, 0.6163], ["Si", 0.3333, 0.6679, 0.6134], ["Si", 0.3347, 0.1655, 0.6153], ["Si", 0.5046, 0.5018, 0.6173], ["Si", 0.6607, 0.8339, 0.6166], ["Si", 0.4977, 0.9996, 0.6156], ["Si", 0.6721, 0.3418, 0.614], ["Si", 0.8377, 0.6746, 0.6153], ["Si", 0.8291, 0.166, 0.6168], ["C", 0.1667, 0.6696, 0.601], ["C", 0.3339, 0.001, 0.6004], ["C", 0.1684, 0.1693, 0.6021], ["C", 0.3375, 0.5022, 0.6014], ["C", 0.4995, 0.835, 0.6004], ["C", 0.5017, 0.3344, 0.6016], ["C", 0.6691, 0.6711, 0.6024], ["C", 0.8303, 0.0009, 0.6025], ["C", 0.6669, 0.1703, 0.6021], ["C", 0.8373, 0.5067, 0.6005], ["C", 0.003, 0.8398, 0.6021], ["C", 0.0013, 0.3335, 0.6031], ["Si", 0.1666, 0.6675, 0.5587], ["Si", 0.3333, 1.0, 0.5588], ["Si", 0.1669, 0.167, 0.5594], ["Si", 0.3343, 0.5, 0.5592], ["Si", 0.5002, 0.8337, 0.5587], ["Si", 0.5, 0.3333, 0.5592], ["Si", 0.6669, 0.6676, 0.5596], ["Si", 0.8325, 0.9999, 0.5596], ["Si", 0.6665, 0.167, 0.5593], ["Si", 0.8338, 0.5013, 0.5585], ["Si", 0.0006, 0.8348, 0.5593], ["Si", 0.0001, 0.3329, 0.5596], ["C", 0.1667, 0.5, 0.5451], ["C", 0.3333, 0.8333, 0.5451], ["C", 0.1667, 1.0, 0.5451], ["C", 0.3333, 0.3333, 0.5451], ["C", 0.5, 0.6667, 0.5451], ["C", 0.5, 0.1667, 0.5451], ["C", 0.6667, 0.5, 0.5451], ["C", 0.8333, 0.8333, 0.5451], ["C", 0.6667, 1.0, 0.5451], ["C", 0.8333, 0.3333, 0.5451], ["C", 0.0, 0.6667, 0.5451], ["C", 0.0, 0.1667, 0.5451], ["Si", 0.1667, 0.5, 0.5025], ["Si", 0.3333, 0.8333, 0.5025], ["Si", 0.1667, 1.0, 0.5025], ["Si", 0.3333, 0.3333, 0.5025], ["Si", 0.5, 0.6667, 0.5025], ["Si", 0.5, 0.1667, 0.5025], ["Si", 0.6667, 0.5, 0.5025], ["Si", 0.8333, 0.8333, 0.5025], ["Si", 0.6667, 1.0, 0.5025], ["Si", 0.8333, 0.3333, 0.5025], ["Si", 0.0, 0.6667, 0.5025], ["Si", 0.0, 0.1667, 0.5025], ["C", 0.1667, 0.6667, 0.4884], ["C", 0.3333, 0.0, 0.4884], ["C", 0.1667, 0.1667, 0.4884], ["C", 0.3333, 0.5, 0.4884], ["C", 0.5, 0.8333, 0.4884], ["C", 0.5, 0.3333, 0.4884], ["C", 0.6667, 0.6667, 0.4884], ["C", 0.8333, 0.0, 0.4884], ["C", 0.6667, 0.1667, 0.4884], ["C", 0.8333, 0.5, 0.4884], ["C", 0.0, 0.8333, 0.4884], ["C", 0.0, 0.3333, 0.4884], ["Si", 0.1667, 0.6667, 0.446], ["Si", 0.3333, 0.0, 0.446], ["Si", 0.1667, 0.1667, 0.446], ["Si", 0.3333, 0.5, 0.446], ["Si", 0.5, 0.8333, 0.446], ["Si", 0.5, 0.3333, 0.446], ["Si", 0.6667, 0.6667, 0.446], ["Si", 0.8333, 0.0, 0.446], ["Si", 0.6667, 0.1667, 0.446], ["Si", 0.8333, 0.5, 0.446], ["Si", 0.0, 0.8333, 0.446], ["Si", 0.0, 0.3333, 0.446], ["C", 1.0, 0.5, 0.4319], ["C", 0.1667, 0.8333, 0.4319], ["C", 0.0, 0.0, 0.4319], ["C", 0.1667, 0.3333, 0.4319], ["C", 0.3333, 0.6667, 0.4319], ["C", 0.3333, 0.1667, 0.4319], ["C", 0.5, 0.5, 0.4319], ["C", 0.6667, 0.8333, 0.4319], ["C", 0.5, 1.0, 0.4319], ["C", 0.6667, 0.3333, 0.4319], ["C", 0.8333, 0.6667, 0.4319], ["C", 0.8333, 0.1667, 0.4319], ["Si", 1.0, 0.5, 0.3894], ["Si", 0.1667, 0.8333, 0.3894], ["Si", 0.0, 0.0, 0.3894], ["Si", 0.1667, 0.3333, 0.3894], ["Si", 0.3333, 0.6667, 0.3894], ["Si", 0.3333, 0.1667, 0.3894], ["Si", 0.5, 0.5, 0.3894], ["Si", 0.6667, 0.8333, 0.3894], ["Si", 0.5, 1.0, 0.3894], ["Si", 0.6667, 0.3333, 0.3894], ["Si", 0.8333, 0.6667, 0.3894], ["Si", 0.8333, 0.1667, 0.3894], ["C", 0.1667, 0.6667, 0.3752], ["C", 0.3333, 0.0, 0.3752], ["C", 0.1667, 0.1667, 0.3752], ["C", 0.3333, 0.5, 0.3752], ["C", 0.5, 0.8333, 0.3752], ["C", 0.5, 0.3333, 0.3752], ["C", 0.6667, 0.6667, 0.3752], ["C", 0.8333, 0.0, 0.3752], ["C", 0.6667, 0.1667, 0.3752], ["C", 0.8333, 0.5, 0.3752], ["C", 0.0, 0.8333, 0.3752], ["C", 0.0, 0.3333, 0.3752], ["H", 0.1667, 0.6667, 0.3512], ["H", 0.3333, 0.0, 0.3512], ["H", 0.1667, 0.1667, 0.3512], ["H", 0.3333, 0.5, 0.3512], ["H", 0.5, 0.8333, 0.3512], ["H", 0.5, 0.3333, 0.3512], ["H", 0.6667, 0.6667, 0.3512], ["H", 0.8333, 0.0, 0.3512], ["H", 0.6667, 0.1667, 0.3512], ["H", 0.8333, 0.5, 0.3512], ["H", 0.0, 0.8333, 0.3512], ["H", 0.0, 0.3333, 0.3512], ["Si", 0.9978, 0.4961, 0.9974], ["Si", 0.1663, 0.8324, 0.9972], ["Si", 0.9954, 0.0003, 0.9986], ["Si", 0.1634, 0.3335, 0.0001], ["Si", 0.3336, 0.666, 0.0002], ["Si", 0.3302, 0.1676, 0.9983], ["Si", 0.4958, 0.4978, 0.0014], ["Si", 0.6633, 0.8273, 0.0012], ["Si", 0.5043, 0.0013, 0.9989], ["Si", 0.6678, 0.3384, 0.9985], ["Si", 0.8383, 0.6699, 0.999], ["Si", 0.8345, 0.1702, 0.0032], ["C", 0.1644, 0.6652, 0.0119], ["C", 0.3339, 0.0002, 0.0118], ["C", 0.1646, 0.1665, 0.0132], ["C", 0.3293, 0.4992, 0.0151], ["C", 0.4991, 0.8334, 0.0143], ["C", 0.4982, 0.3307, 0.0136], ["C", 0.6683, 0.6648, 0.0146], ["C", 0.8295, 0.998, 0.0141], ["C", 0.6658, 0.1699, 0.0139], ["C", 0.8352, 0.5009, 0.0129], ["C", 0.003, 0.8368, 0.0131], ["C", 0.0008, 0.3362, 0.0153], ["Si", 0.1657, 0.6662, 0.0556], ["Si", 0.3332, 1.0, 0.0555], ["Si", 0.1666, 0.1666, 0.0561], ["Si", 0.3322, 0.4998, 0.0569], ["Si", 0.4997, 0.8334, 0.0566], ["Si", 0.4997, 0.3324, 0.0562], ["Si", 0.6674, 0.6665, 0.0567], ["Si", 0.8328, 0.9991, 0.0567], ["Si", 0.6659, 0.1675, 0.0565], ["Si", 0.8338, 0.5, 0.0559], ["Si", 0.0009, 0.8341, 0.0559], ["Si", 0.0007, 0.3349, 0.057], ["C", 0.1667, 0.5, 0.0706], ["C", 0.3333, 0.8333, 0.0706], ["C", 0.1667, 1.0, 0.0706], ["C", 0.3333, 0.3333, 0.0706], ["C", 0.5, 0.6667, 0.0706], ["C", 0.5, 0.1667, 0.0706], ["C", 0.6667, 0.5, 0.0706], ["C", 0.8333, 0.8333, 0.0706], ["C", 0.6667, 1.0, 0.0706], ["C", 0.8333, 0.3333, 0.0706], ["C", 0.0, 0.6667, 0.0706], ["C", 0.0, 0.1667, 0.0706], ["Si", 0.1667, 0.5, 0.1131], ["Si", 0.3333, 0.8333, 0.1131], ["Si", 0.1667, 1.0, 0.1131], ["Si", 0.3333, 0.3333, 0.1131], ["Si", 0.5, 0.6667, 0.1131], ["Si", 0.5, 0.1667, 0.1131], ["Si", 0.6667, 0.5, 0.1131], ["Si", 0.8333, 0.8333, 0.1131], ["Si", 0.6667, 1.0, 0.1131], ["Si", 0.8333, 0.3333, 0.1131], ["Si", 0.0, 0.6667, 0.1131], ["Si", 0.0, 0.1667, 0.1131], ["C", 0.1667, 0.6667, 0.1273], ["C", 0.3333, 0.0, 0.1273], ["C", 0.1667, 0.1667, 0.1273], ["C", 0.3333, 0.5, 0.1273], ["C", 0.5, 0.8333, 0.1273], ["C", 0.5, 0.3333, 0.1273], ["C", 0.6667, 0.6667, 0.1273], ["C", 0.8333, 0.0, 0.1273], ["C", 0.6667, 0.1667, 0.1273], ["C", 0.8333, 0.5, 0.1273], ["C", 0.0, 0.8333, 0.1273], ["C", 0.0, 0.3333, 0.1273], ["Si", 0.1667, 0.6667, 0.1697], ["Si", 0.3333, 0.0, 0.1697], ["Si", 0.1667, 0.1667, 0.1697], ["Si", 0.3333, 0.5, 0.1697], ["Si", 0.5, 0.8333, 0.1697], ["Si", 0.5, 0.3333, 0.1697], ["Si", 0.6667, 0.6667, 0.1697], ["Si", 0.8333, 0.0, 0.1697], ["Si", 0.6667, 0.1667, 0.1697], ["Si", 0.8333, 0.5, 0.1697], ["Si", 0.0, 0.8333, 0.1697], ["Si", 0.0, 0.3333, 0.1697], ["C", 1.0, 0.5, 0.1837], ["C", 0.1667, 0.8333, 0.1837], ["C", 0.0, 0.0, 0.1837], ["C", 0.1667, 0.3333, 0.1837], ["C", 0.3333, 0.6667, 0.1837], ["C", 0.3333, 0.1667, 0.1837], ["C", 0.5, 0.5, 0.1837], ["C", 0.6667, 0.8333, 0.1837], ["C", 0.5, 1.0, 0.1837], ["C", 0.6667, 0.3333, 0.1837], ["C", 0.8333, 0.6667, 0.1837], ["C", 0.8333, 0.1667, 0.1837], ["Si", 1.0, 0.5, 0.2263], ["Si", 0.1667, 0.8333, 0.2263], ["Si", 0.0, 0.0, 0.2263], ["Si", 0.1667, 0.3333, 0.2263], ["Si", 0.3333, 0.6667, 0.2263], ["Si", 0.3333, 0.1667, 0.2263], ["Si", 0.5, 0.5, 0.2263], ["Si", 0.6667, 0.8333, 0.2263], ["Si", 0.5, 1.0, 0.2263], ["Si", 0.6667, 0.3333, 0.2263], ["Si", 0.8333, 0.6667, 0.2263], ["Si", 0.8333, 0.1667, 0.2263], ["C", 0.1667, 0.6667, 0.2404], ["C", 0.3333, 0.0, 0.2404], ["C", 0.1667, 0.1667, 0.2404], ["C", 0.3333, 0.5, 0.2404], ["C", 0.5, 0.8333, 0.2404], ["C", 0.5, 0.3333, 0.2404], ["C", 0.6667, 0.6667, 0.2404], ["C", 0.8333, 0.0, 0.2404], ["C", 0.6667, 0.1667, 0.2404], ["C", 0.8333, 0.5, 0.2404], ["C", 0.0, 0.8333, 0.2404], ["C", 0.0, 0.3333, 0.2404], ["H", 0.1667, 0.6667, 0.2645], ["H", 0.3333, 0.0, 0.2645], ["H", 0.1667, 0.1667, 0.2645], ["H", 0.3333, 0.5, 0.2645], ["H", 0.5, 0.8333, 0.2645], ["H", 0.5, 0.3333, 0.2645], ["H", 0.6667, 0.6667, 0.2645], ["H", 0.8333, 0.0, 0.2645], ["H", 0.6667, 0.1667, 0.2645], ["H", 0.8333, 0.5, 0.2645], ["H", 0.0, 0.8333, 0.2645], ["H", 0.0, 0.3333, 0.2645], ["Y", 0.9481, 0.053, 0.8057], ["Be", 0.9069, 0.9479, 0.8818], ["O", 0.9972, 0.8835, 0.8923], ["O", 0.147, 0.0835, 0.7746], ["N", 0.5148, 0.496, 0.6548], ["O", 0.8109, 0.7978, 0.8052], ["Y", 0.5984, 0.0416, 0.7999], ["O", 0.6456, 0.8105, 0.9638], ["O", 0.5156, 0.3547, 0.9039], ["O", 0.8047, 0.3674, 0.8647], ["O", 0.2078, 0.2163, 0.8329], ["O", 0.3223, 0.1673, 0.9603], ["Y", 0.6262, 0.4297, 0.8601], ["Y", 0.3146, 0.3972, 0.9279], ["Y", 0.6659, 0.5496, 0.9358], ["N", 0.1656, 0.586, 0.8184], ["O", 0.85, 0.6723, 0.9626], ["Y", 0.3756, 0.5344, 0.6849], ["Be", 0.8404, 0.7903, 0.7338], ["Be", 0.6712, 0.9091, 0.7479], ["O", 0.1592, 0.2256, 0.8964], ["Be", 0.6543, 0.3635, 0.7989], ["O", 0.6982, 0.3742, 0.6518], ["Y", 0.7987, 0.1384, 0.8672], ["O", 0.7885, 0.5998, 0.8914], ["O", 0.1209, 0.8587, 0.8097], ["Be", 0.4664, 0.3342, 0.721], ["Y", 0.257, 0.3056, 0.7597], ["Be", 0.339, 0.9977, 0.6649], ["O", 0.0717, 0.3027, 0.7801], ["Y", 0.302, 0.0905, 0.8148], ["O", 0.2013, 0.7528, 0.7402], ["Be", 0.9255, 0.7428, 0.6854], ["Y", 0.799, 0.4759, 0.7378], ["O", 0.0634, 0.6786, 0.8911], ["O", 0.5185, 0.842, 0.7679], ["O", 0.5323, 0.274, 0.8203], ["O", 0.7858, 0.018, 0.771], ["O", 0.9947, 0.4721, 0.9596], ["Y", 0.6369, 0.177, 0.6843], ["N", 0.9673, 0.8742, 0.7082], ["N", 0.4843, 0.9868, 0.6538], ["O", 0.7041, 0.8005, 0.7302], ["O", 0.7674, 0.9289, 0.896], ["Be", 0.4451, 0.9622, 0.8936], ["O", 0.9244, 0.2545, 0.9136], ["O", 0.5093, 0.5632, 0.8439], ["O", 0.6071, 0.0809, 0.9006], ["N", 0.4815, 0.5036, 0.9644], ["O", 0.5963, 0.3668, 0.7018], ["Be", 0.4731, 0.889, 0.8485], ["Be", 0.9451, 0.7246, 0.8915], ["O", 0.6363, 0.8357, 0.6535], ["Be", 0.4956, 0.6616, 0.9531], ["O", 0.8343, 0.3237, 0.7097], ["O", 0.3335, 0.6729, 0.6502], ["Be", 0.8319, 0.6757, 0.794], ["Y", 0.5812, 0.7198, 0.8016], ["Y", 0.106, 0.8709, 0.7608], ["O", 0.9974, 0.5112, 0.6516], ["O", 0.4024, 0.0526, 0.7701], ["Y", 0.0086, 0.3314, 0.6813], ["Y", 0.4294, 0.9197, 0.7328], ["O", 0.816, 0.1637, 0.6543], ["Be", 0.1049, 0.1902, 0.8619], ["O", 0.9847, 0.0014, 0.962], ["Y", 0.9217, 0.4596, 0.908], ["O", 0.9924, 0.0126, 0.6531], ["Be", 0.0797, 0.3275, 0.8946], ["Be", 0.5898, 0.4188, 0.6692], ["O", 0.6671, 0.3506, 0.9609], ["Be", 0.4789, 0.8315, 0.6651], ["Y", 0.5027, 0.1744, 0.9322], ["O", 0.3628, 0.5166, 0.7841], ["O", 0.5273, 0.0108, 0.9619], ["Y", 0.9317, 0.4162, 0.8195], ["O", 0.1693, 0.8307, 0.9598], ["O", 0.4018, 0.966, 0.8326], ["O", 0.3334, 0.016, 0.7008], ["O", 0.6665, 0.0314, 0.7192], ["O", 0.6739, 0.2697, 0.7717], ["O", 0.1683, 0.489, 0.9082], ["Y", 0.2544, 0.7206, 0.9239], ["O", 0.182, 0.8483, 0.6529], ["O", 0.1416, 0.3287, 0.963], ["Y", 0.1903, 0.5732, 0.7684], ["O", 0.1865, 0.347, 0.6533], ["O", 0.9246, 0.6034, 0.6969], ["O", 0.8545, 0.6716, 0.6524], ["O", 0.955, 0.4624, 0.7664], ["N", 0.6103, 0.8913, 0.8341], ["O", 0.0533, 0.3238, 0.8583], ["Y", 0.267, 0.4492, 0.8319], ["Y", 0.8837, 0.228, 0.7493], ["N", 0.3932, 0.8034, 0.879], ["O", 0.869, 0.6973, 0.7584], ["Y", 0.7227, 0.0121, 0.9374], ["O", 0.774, 0.5182, 0.8075], ["O", 0.4841, 0.3334, 0.7552], ["O", 0.9514, 0.049, 0.8549], ["O", 0.8496, 0.1867, 0.9667], ["O", 0.4977, 0.6299, 0.9178], ["O", 0.1721, 0.4997, 0.7104], ["Y", 0.5712, 0.7437, 0.8766], ["Be", 0.9904, 0.3131, 0.9511], ["O", 0.9937, 0.1621, 0.7109], ["Y", 0.1349, 0.9886, 0.9318], ["Y", 0.1891, 0.7635, 0.8465], ["Y", 0.1763, 0.6943, 0.6903], ["O", 0.3225, 0.3216, 0.7112], ["O", 0.818, 0.183, 0.8181], ["Y", 0.1616, 0.0954, 0.6894], ["Y", 0.8056, 0.9535, 0.6904], ["Be", 0.8673, 0.5313, 0.6645], ["O", 0.421, 0.7691, 0.6982], ["Be", 0.5101, 0.2115, 0.7646], ["O", 0.3524, 0.6715, 0.963], ["O", 0.3251, 0.9793, 0.909], ["O", 0.3306, 0.1418, 0.6519]]}, "structure_after_r2scan": {"lattice_angstrom": [[9.228, 5.328, 0.0], [-9.228, 5.328, 0.0], [0.0, 0.0, 44.511]], "sites_fractional": [["Si", 0.0024, 0.5019, 0.6144], ["Si", 0.1688, 0.8363, 0.6159], ["Si", 0.9987, 0.0036, 0.6166], ["Si", 0.1743, 0.3362, 0.6164], ["Si", 0.3327, 0.6656, 0.6135], ["Si", 0.3346, 0.1635, 0.6155], ["Si", 0.5053, 0.4998, 0.6179], ["Si", 0.6606, 0.8318, 0.6166], ["Si", 0.497, 0.9968, 0.6161], ["Si", 0.6719, 0.3401, 0.6142], ["Si", 0.8377, 0.6728, 0.6155], ["Si", 0.829, 0.1638, 0.6169], ["C", 0.1664, 0.668, 0.6012], ["C", 0.3336, 0.999, 0.6006], ["C", 0.1683, 0.1677, 0.6023], ["C", 0.3374, 0.5007, 0.6016], ["C", 0.4991, 0.833, 0.6006], ["C", 0.5014, 0.3325, 0.6019], ["C", 0.6692, 0.6693, 0.6026], ["C", 0.8302, 0.9993, 0.6026], ["C", 0.6666, 0.1686, 0.6025], ["C", 0.8372, 0.5049, 0.6009], ["C", 0.0027, 0.8382, 0.6023], ["C", 0.001, 0.332, 0.6033], ["Si", 0.1665, 0.6672, 0.5588], ["Si", 0.3333, 0.9995, 0.5589], ["Si", 0.167, 0.1667, 0.5595], ["Si", 0.3345, 0.4998, 0.5593], ["Si", 0.5, 0.8333, 0.5588], ["Si", 0.4999, 0.3329, 0.5593], ["Si", 0.6669, 0.6672, 0.5597], ["Si", 0.8324, 0.9995, 0.5596], ["Si", 0.6662, 0.1666, 0.5594], ["Si", 0.8339, 0.501, 0.5586], ["Si", 0.0006, 0.8345, 0.5594], ["Si", 0.0001, 0.3325, 0.5596], ["C", 0.1667, 0.5, 0.5451], ["C", 0.3333, 0.8333, 0.5451], ["C", 0.1667, 1.0, 0.5451], ["C", 0.3333, 0.3333, 0.5451], ["C", 0.5, 0.6667, 0.5451], ["C", 0.5, 0.1667, 0.5451], ["C", 0.6667, 0.5, 0.5451], ["C", 0.8333, 0.8333, 0.5451], ["C", 0.6667, 1.0, 0.5451], ["C", 0.8333, 0.3333, 0.5451], ["C", 0.0, 0.6667, 0.5451], ["C", 0.0, 0.1667, 0.5451], ["Si", 0.1667, 0.5, 0.5025], ["Si", 0.3333, 0.8333, 0.5025], ["Si", 0.1667, 1.0, 0.5025], ["Si", 0.3333, 0.3333, 0.5025], ["Si", 0.5, 0.6667, 0.5025], ["Si", 0.5, 0.1667, 0.5025], ["Si", 0.6667, 0.5, 0.5025], ["Si", 0.8333, 0.8333, 0.5025], ["Si", 0.6667, 1.0, 0.5025], ["Si", 0.8333, 0.3333, 0.5025], ["Si", 0.0, 0.6667, 0.5025], ["Si", 0.0, 0.1667, 0.5025], ["C", 0.1667, 0.6667, 0.4884], ["C", 0.3333, 0.0, 0.4884], ["C", 0.1667, 0.1667, 0.4884], ["C", 0.3333, 0.5, 0.4884], ["C", 0.5, 0.8333, 0.4884], ["C", 0.5, 0.3333, 0.4884], ["C", 0.6667, 0.6667, 0.4884], ["C", 0.8333, 0.0, 0.4884], ["C", 0.6667, 0.1667, 0.4884], ["C", 0.8333, 0.5, 0.4884], ["C", 0.0, 0.8333, 0.4884], ["C", 0.0, 0.3333, 0.4884], ["Si", 0.1667, 0.6667, 0.446], ["Si", 0.3333, 0.0, 0.446], ["Si", 0.1667, 0.1667, 0.446], ["Si", 0.3333, 0.5, 0.446], ["Si", 0.5, 0.8333, 0.446], ["Si", 0.5, 0.3333, 0.446], ["Si", 0.6667, 0.6667, 0.446], ["Si", 0.8333, 0.0, 0.446], ["Si", 0.6667, 0.1667, 0.446], ["Si", 0.8333, 0.5, 0.446], ["Si", 0.0, 0.8333, 0.446], ["Si", 0.0, 0.3333, 0.446], ["C", 1.0, 0.5, 0.4319], ["C", 0.1667, 0.8333, 0.4319], ["C", 0.0, 0.0, 0.4319], ["C", 0.1667, 0.3333, 0.4319], ["C", 0.3333, 0.6667, 0.4319], ["C", 0.3333, 0.1667, 0.4319], ["C", 0.5, 0.5, 0.4319], ["C", 0.6667, 0.8333, 0.4319], ["C", 0.5, 1.0, 0.4319], ["C", 0.6667, 0.3333, 0.4319], ["C", 0.8333, 0.6667, 0.4319], ["C", 0.8333, 0.1667, 0.4319], ["Si", 1.0, 0.5, 0.3894], ["Si", 0.1667, 0.8333, 0.3894], ["Si", 0.0, 0.0, 0.3894], ["Si", 0.1667, 0.3333, 0.3894], ["Si", 0.3333, 0.6667, 0.3894], ["Si", 0.3333, 0.1667, 0.3894], ["Si", 0.5, 0.5, 0.3894], ["Si", 0.6667, 0.8333, 0.3894], ["Si", 0.5, 1.0, 0.3894], ["Si", 0.6667, 0.3333, 0.3894], ["Si", 0.8333, 0.6667, 0.3894], ["Si", 0.8333, 0.1667, 0.3894], ["C", 0.1667, 0.6667, 0.3752], ["C", 0.3333, 0.0, 0.3752], ["C", 0.1667, 0.1667, 0.3752], ["C", 0.3333, 0.5, 0.3752], ["C", 0.5, 0.8333, 0.3752], ["C", 0.5, 0.3333, 0.3752], ["C", 0.6667, 0.6667, 0.3752], ["C", 0.8333, 0.0, 0.3752], ["C", 0.6667, 0.1667, 0.3752], ["C", 0.8333, 0.5, 0.3752], ["C", 0.0, 0.8333, 0.3752], ["C", 0.0, 0.3333, 0.3752], ["H", 0.1667, 0.6667, 0.3512], ["H", 0.3333, 0.0, 0.3512], ["H", 0.1667, 0.1667, 0.3512], ["H", 0.3333, 0.5, 0.3512], ["H", 0.5, 0.8333, 0.3512], ["H", 0.5, 0.3333, 0.3512], ["H", 0.6667, 0.6667, 0.3512], ["H", 0.8333, 0.0, 0.3512], ["H", 0.6667, 0.1667, 0.3512], ["H", 0.8333, 0.5, 0.3512], ["H", 0.0, 0.8333, 0.3512], ["H", 0.0, 0.3333, 0.3512], ["Si", 0.9967, 0.4942, 0.9977], ["Si", 0.1652, 0.8301, 0.9978], ["Si", 0.9948, 0.9984, 0.999], ["Si", 0.1626, 0.3315, 0.0006], ["Si", 0.3329, 0.6646, 0.0004], ["Si", 0.3293, 0.1654, 0.9987], ["Si", 0.4948, 0.4959, 0.0015], ["Si", 0.6618, 0.8253, 0.0013], ["Si", 0.5035, 0.9996, 0.9994], ["Si", 0.6669, 0.3364, 0.9988], ["Si", 0.8366, 0.6678, 0.9993], ["Si", 0.8335, 0.1683, 0.0032], ["C", 0.1637, 0.6633, 0.0121], ["C", 0.3331, 0.9985, 0.012], ["C", 0.1641, 0.165, 0.0134], ["C", 0.3286, 0.4978, 0.0151], ["C", 0.4982, 0.8319, 0.0145], ["C", 0.4974, 0.3291, 0.0137], ["C", 0.6673, 0.6633, 0.0147], ["C", 0.8286, 0.9964, 0.0142], ["C", 0.6656, 0.1687, 0.0141], ["C", 0.8344, 0.4993, 0.013], ["C", 0.0018, 0.8347, 0.0133], ["C", 0.9998, 0.3342, 0.0154], ["Si", 0.1655, 0.6655, 0.0557], ["Si", 0.3331, 0.9997, 0.0556], ["Si", 0.1665, 0.1662, 0.0561], ["Si", 0.332, 0.4994, 0.0569], ["Si", 0.4995, 0.8331, 0.0567], ["Si", 0.4995, 0.332, 0.0562], ["Si", 0.6671, 0.6661, 0.0567], ["Si", 0.8324, 0.9986, 0.0567], ["Si", 0.6659, 0.1674, 0.0565], ["Si", 0.8336, 0.4996, 0.0559], ["Si", 0.0006, 0.8337, 0.0559], ["Si", 0.0004, 0.3344, 0.0571], ["C", 0.1667, 0.5, 0.0706], ["C", 0.3333, 0.8333, 0.0706], ["C", 0.1667, 1.0, 0.0706], ["C", 0.3333, 0.3333, 0.0706], ["C", 0.5, 0.6667, 0.0706], ["C", 0.5, 0.1667, 0.0706], ["C", 0.6667, 0.5, 0.0706], ["C", 0.8333, 0.8333, 0.0706], ["C", 0.6667, 1.0, 0.0706], ["C", 0.8333, 0.3333, 0.0706], ["C", 0.0, 0.6667, 0.0706], ["C", 0.0, 0.1667, 0.0706], ["Si", 0.1667, 0.5, 0.1131], ["Si", 0.3333, 0.8333, 0.1131], ["Si", 0.1667, 1.0, 0.1131], ["Si", 0.3333, 0.3333, 0.1131], ["Si", 0.5, 0.6667, 0.1131], ["Si", 0.5, 0.1667, 0.1131], ["Si", 0.6667, 0.5, 0.1131], ["Si", 0.8333, 0.8333, 0.1131], ["Si", 0.6667, 1.0, 0.1131], ["Si", 0.8333, 0.3333, 0.1131], ["Si", 0.0, 0.6667, 0.1131], ["Si", 0.0, 0.1667, 0.1131], ["C", 0.1667, 0.6667, 0.1273], ["C", 0.3333, 0.0, 0.1273], ["C", 0.1667, 0.1667, 0.1273], ["C", 0.3333, 0.5, 0.1273], ["C", 0.5, 0.8333, 0.1273], ["C", 0.5, 0.3333, 0.1273], ["C", 0.6667, 0.6667, 0.1273], ["C", 0.8333, 0.0, 0.1273], ["C", 0.6667, 0.1667, 0.1273], ["C", 0.8333, 0.5, 0.1273], ["C", 0.0, 0.8333, 0.1273], ["C", 0.0, 0.3333, 0.1273], ["Si", 0.1667, 0.6667, 0.1697], ["Si", 0.3333, 0.0, 0.1697], ["Si", 0.1667, 0.1667, 0.1697], ["Si", 0.3333, 0.5, 0.1697], ["Si", 0.5, 0.8333, 0.1697], ["Si", 0.5, 0.3333, 0.1697], ["Si", 0.6667, 0.6667, 0.1697], ["Si", 0.8333, 0.0, 0.1697], ["Si", 0.6667, 0.1667, 0.1697], ["Si", 0.8333, 0.5, 0.1697], ["Si", 0.0, 0.8333, 0.1697], ["Si", 0.0, 0.3333, 0.1697], ["C", 1.0, 0.5, 0.1837], ["C", 0.1667, 0.8333, 0.1837], ["C", 0.0, 0.0, 0.1837], ["C", 0.1667, 0.3333, 0.1837], ["C", 0.3333, 0.6667, 0.1837], ["C", 0.3333, 0.1667, 0.1837], ["C", 0.5, 0.5, 0.1837], ["C", 0.6667, 0.8333, 0.1837], ["C", 0.5, 1.0, 0.1837], ["C", 0.6667, 0.3333, 0.1837], ["C", 0.8333, 0.6667, 0.1837], ["C", 0.8333, 0.1667, 0.1837], ["Si", 1.0, 0.5, 0.2263], ["Si", 0.1667, 0.8333, 0.2263], ["Si", 0.0, 0.0, 0.2263], ["Si", 0.1667, 0.3333, 0.2263], ["Si", 0.3333, 0.6667, 0.2263], ["Si", 0.3333, 0.1667, 0.2263], ["Si", 0.5, 0.5, 0.2263], ["Si", 0.6667, 0.8333, 0.2263], ["Si", 0.5, 1.0, 0.2263], ["Si", 0.6667, 0.3333, 0.2263], ["Si", 0.8333, 0.6667, 0.2263], ["Si", 0.8333, 0.1667, 0.2263], ["C", 0.1667, 0.6667, 0.2404], ["C", 0.3333, 0.0, 0.2404], ["C", 0.1667, 0.1667, 0.2404], ["C", 0.3333, 0.5, 0.2404], ["C", 0.5, 0.8333, 0.2404], ["C", 0.5, 0.3333, 0.2404], ["C", 0.6667, 0.6667, 0.2404], ["C", 0.8333, 0.0, 0.2404], ["C", 0.6667, 0.1667, 0.2404], ["C", 0.8333, 0.5, 0.2404], ["C", 0.0, 0.8333, 0.2404], ["C", 0.0, 0.3333, 0.2404], ["H", 0.1667, 0.6667, 0.2645], ["H", 0.3333, 0.0, 0.2645], ["H", 0.1667, 0.1667, 0.2645], ["H", 0.3333, 0.5, 0.2645], ["H", 0.5, 0.8333, 0.2645], ["H", 0.5, 0.3333, 0.2645], ["H", 0.6667, 0.6667, 0.2645], ["H", 0.8333, 0.0, 0.2645], ["H", 0.6667, 0.1667, 0.2645], ["H", 0.8333, 0.5, 0.2645], ["H", 0.0, 0.8333, 0.2645], ["H", 0.0, 0.3333, 0.2645], ["Y", 0.9421, 0.0411, 0.806], ["Be", 0.9, 0.9394, 0.8825], ["O", 0.988, 0.8742, 0.8937], ["O", 0.1426, 0.0747, 0.7746], ["N", 0.5153, 0.4919, 0.6554], ["O", 0.8045, 0.7852, 0.8056], ["Y", 0.5894, 0.0275, 0.8], ["O", 0.643, 0.8073, 0.964], ["O", 0.5122, 0.3483, 0.9041], ["O", 0.8024, 0.359, 0.865], ["O", 0.2031, 0.204, 0.8335], ["O", 0.3202, 0.1627, 0.9607], ["Y", 0.6215, 0.4187, 0.8601], ["Y", 0.3112, 0.3914, 0.9283], ["Y", 0.6634, 0.5454, 0.9358], ["N", 0.1632, 0.5783, 0.8187], ["O", 0.8447, 0.6686, 0.9629], ["Y", 0.3742, 0.5286, 0.6848], ["Be", 0.8378, 0.7818, 0.7335], ["Be", 0.6663, 0.8996, 0.7479], ["O", 0.1554, 0.2201, 0.8963], ["Be", 0.6524, 0.3537, 0.7985], ["O", 0.6973, 0.3706, 0.6523], ["Y", 0.7937, 0.1315, 0.8677], ["O", 0.7837, 0.5906, 0.8911], ["O", 0.117, 0.8498, 0.8092], ["Be", 0.4583, 0.3218, 0.7212], ["Y", 0.2422, 0.294, 0.7581], ["Be", 0.3381, 0.9939, 0.665], ["O", 0.0614, 0.2879, 0.7822], ["Y", 0.2977, 0.0814, 0.8141], ["O", 0.1986, 0.7461, 0.7397], ["Be", 0.9259, 0.7379, 0.6856], ["Y", 0.7985, 0.4684, 0.7376], ["O", 0.0588, 0.6722, 0.8916], ["O", 0.5123, 0.8307, 0.7673], ["O", 0.5314, 0.2614, 0.8201], ["O", 0.7784, 0.0075, 0.7717], ["O", 0.9935, 0.4683, 0.9599], ["Y", 0.6381, 0.1722, 0.6838], ["N", 0.9673, 0.8685, 0.7087], ["N", 0.4824, 0.9812, 0.6545], ["O", 0.7031, 0.7945, 0.7302], ["O", 0.7595, 0.9211, 0.8961], ["Be", 0.4402, 0.9565, 0.8935], ["O", 0.9208, 0.2481, 0.9135], ["O", 0.5015, 0.5497, 0.8437], ["O", 0.6022, 0.0745, 0.9007], ["N", 0.4806, 0.5011, 0.9644], ["O", 0.5917, 0.3578, 0.7027], ["Be", 0.4645, 0.8773, 0.8488], ["Be", 0.9393, 0.7165, 0.8913], ["O", 0.6354, 0.8318, 0.6536], ["Be", 0.4931, 0.6579, 0.953], ["O", 0.8336, 0.3166, 0.7098], ["O", 0.3323, 0.6688, 0.6505], ["Be", 0.8281, 0.6654, 0.7939], ["Y", 0.5744, 0.7063, 0.8009], ["Y", 0.1025, 0.8638, 0.76], ["O", 0.9972, 0.507, 0.6521], ["O", 0.4006, 0.0399, 0.7706], ["Y", 0.0081, 0.3242, 0.6815], ["Y", 0.4271, 0.9128, 0.732], ["O", 0.8152, 0.1595, 0.6546], ["Be", 0.0998, 0.181, 0.8619], ["O", 0.9852, 0.9984, 0.9626], ["Y", 0.9169, 0.4519, 0.9084], ["O", 0.9906, 0.0107, 0.6533], ["Be", 0.0763, 0.3209, 0.8944], ["Be", 0.5878, 0.4118, 0.67], ["O", 0.6643, 0.3469, 0.9611], ["Be", 0.4774, 0.825, 0.665], ["Y", 0.5, 0.1689, 0.9326], ["O", 0.3539, 0.5032, 0.7835], ["O", 0.5274, 0.0091, 0.9625], ["Y", 0.9297, 0.4034, 0.8195], ["O", 0.1666, 0.8257, 0.9605], ["O", 0.3948, 0.9573, 0.8335], ["O", 0.3312, 0.0116, 0.7011], ["O", 0.6654, 0.0257, 0.7197], ["O", 0.669, 0.2637, 0.7706], ["O", 0.1629, 0.4812, 0.9084], ["Y", 0.2498, 0.7137, 0.9243], ["O", 0.1808, 0.8464, 0.6533], ["O", 0.141, 0.3267, 0.9635], ["Y", 0.1886, 0.5688, 0.7684], ["O", 0.1863, 0.3446, 0.6535], ["O", 0.9225, 0.5971, 0.6972], ["O", 0.855, 0.6682, 0.6528], ["O", 0.9531, 0.4521, 0.7663], ["N", 0.5972, 0.8742, 0.8335], ["O", 0.0481, 0.3137, 0.8581], ["Y", 0.2606, 0.4364, 0.831], ["Y", 0.8766, 0.2169, 0.7496], ["N", 0.3882, 0.7957, 0.8798], ["O", 0.8646, 0.6881, 0.7582], ["Y", 0.7195, 0.0074, 0.9376], ["O", 0.7713, 0.508, 0.8074], ["O", 0.4639, 0.3122, 0.7556], ["O", 0.9455, 0.0394, 0.8554], ["O", 0.8488, 0.1835, 0.9667], ["O", 0.4933, 0.6259, 0.9178], ["O", 0.1703, 0.4936, 0.7106], ["Y", 0.5653, 0.7337, 0.8761], ["Be", 0.9902, 0.3106, 0.9517], ["O", 0.9933, 0.1566, 0.712], ["Y", 0.1313, 0.9803, 0.9325], ["Y", 0.1827, 0.7542, 0.8466], ["Y", 0.1746, 0.687, 0.6895], ["O", 0.3179, 0.3139, 0.7103], ["O", 0.806, 0.1698, 0.8188], ["Y", 0.1605, 0.0884, 0.6887], ["Y", 0.8052, 0.9475, 0.6903], ["Be", 0.8672, 0.5281, 0.6644], ["O", 0.42, 0.762, 0.6982], ["Be", 0.5038, 0.1998, 0.7643], ["O", 0.3508, 0.669, 0.9632], ["O", 0.3215, 0.9727, 0.9097], ["O", 0.331, 0.1383, 0.6522]]}, "definitions": "The barrier for holes is the channel's valence edge less the insulator's, and that for electrons is the insulator's conduction edge less the channel's. By our own rule, the glass's valence edge passes over one filled level for every 20 anions, which in oxides usually puts it 0.2 to 0.7 eV under the highest, and with nitrogen can put it further. Its conduction edge passes over up to as many empty levels that are spread over fewer than ten atoms.", "run_times": ["r²SCAN and HSE06 on the channel's crystal (8 atoms): 8 s on 16 vCPUs (Intel Xeon).", "melt, quench and vibrations of the glass with PET-MAD, 6 runs (112 atoms): 2,120 to 2,527 s each on 4 vCPUs (AMD EPYC).", "r²SCAN relaxation of the glass in the DFT code, 6 runs (112 atoms): 269 to 665 s each on 16 vCPUs (Intel Xeon).", "levels of the glass in the DFT code, once with HSE06 and twice with dielectric-dependent PBE0, 6 runs (112 atoms): 243 to 644 s each on 16 vCPUs (Intel Xeon).", "melt and quench of the insulator on the channel with PET-MAD, 10 runs (287 atoms): 723 to 2,411 s each on 16 vCPUs (AMD EPYC, Intel Xeon).", "r²SCAN relaxation of the stack in the DFT code, 10 runs (383 atoms): 186 to 291 s each on 16 vCPUs (Intel Xeon)."]}